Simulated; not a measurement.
{"formula": "Mg2Rh5GeB2", "space_group": "P4/mbm", "property": "optical response and colour of a metal", "method": {"name": "r²SCAN", "program": "dft", "known_error": "In our tests on 21 metals, its reflectance near 633 nm missed the measured one by 4 percentage points in the median, but by 19 to 28 in copper, TiN and AuAl₂, and in an earlier test by 38 in VN."}, "notes": ["The spectrum is that of independent particles, without local fields or spin–orbit coupling. The free electrons' damping isn't calculated, but taken as 0.1 eV. The transitions between bands are smeared by 0.1 eV, and their lifetimes, which would smooth peaks and dips, are left out.", "A reflectance is a flat surface's at normal incidence, and the colour is that of its mirror reflection in daylight. They and ε are means over polarisations. The film is free-standing and has that mean ε, and the sunlight is AM1.5G. The sphere is far smaller than the wavelength, and a value for a range is a mean over photon energy.", "The lowest plasmon is taken as the first energy at which ε₁ rises through zero with an ε₂ under 2, or under 5 if that zero is sharp. The strongest peak of energy loss can lie far higher. Over 8 eV ε₁ often grazes zero, so the plasmon can be many eV wide, and another zero could have counted. Its energy hasn't been tested against measurement."], "structure": {"cell": {"a": 9.331, "c": 2.909}, "sites": [["Mg", "4g", 0.1746, 0.6746, 0], ["Rh", "2c", 0, 0.5, 0.5], ["Rh", "8j", 0.0726, 0.2131, 0.5], ["Ge", "2a", 0, 0, 0], ["B", "4g", 0.375, 0.875, 0]], "relaxed_in": "r²SCAN", "starting_structure": "a measured one from the Crystallography Open Database"}, "values": {"unscreened_plasma_energy_of_free_electrons_eV": 2.87, "least_unscreened_plasma_energy_over_polarisations_eV": 2.54, "polarisation_of_plasmon_and_onset": "along c", "lowest_plasmon_eV": 18.11, "interband_onset_eV": null, "reflectance_percent": {"450 nm": 43, "550 nm": 49, "633 nm": 47, "650 nm": 47}, "permittivity_at_633_nm": {"ε1": 5.1, "ε2": 17}, "interband_ε2": {"0.5 eV": 48, "0.75 eV": 45, "1 eV": 29, "1.25 eV": 24, "1.5 eV": 20, "2 eV": 18, "3 eV": 13, "5 eV": 6.9}, "colour_CIELAB": {"L*": 75, "a*": -1, "b*": 5, "C*": 5}, "sunlight_absorbed_by_an_opaque_piece_percent": 48, "daylight_through_a_10_nm_film_percent": 27, "width_of_hyperbolic_range_eV": 0.0, "absorption_of_a_small_sphere_in_water_um2_per_um3": {"400 to 700 nm": 15, "700 to 1350 nm": 6.2}, "mean_interband_ε2_from_800_to_2500_nm": 32}, "ground_state": {"method": "r²SCAN", "program": "dft", "energy_above_hull_meV_per_atom": 0, "magnetic_order": "none"}, "notes_on_the_results": {"notes": ["The DFT code found the electrons' ground state again for the spectrum, with its own PAW datasets, at the structure that an earlier build had relaxed. The spectrum's ε₁ includes, at each photon energy, the part from the empty bands above those that are summed, and from the atoms' cores where their datasets allow that.", "The free electrons' plasma energy is 2.87 eV (2.5 across c and 3.4 along c). The plasmon is given for light polarised along c, where the crystal conducts best. That polarisation's ε₁ first rises through zero at 0.72 eV, but with an ε₂ of 30 that is too damped to count as a plasmon. The lowest zero that is sharp, or has little loss, is the plasmon at 18.11 eV.", "Up to 8 eV, the mean ε₂ of the transitions between bands has a local peak of 8.2 at 6.7 eV. For light polarised along c, the ε₂ of the transitions between bands is already over 1 at 0.3 eV, the lowest energy that is looked at, so no onset is given. A clear window, in which it stays under 1 just above the plasmon, is looked for only where the plasmon lies under 5 eV.", "The absorption of a small sphere of it in water has no strong, clear peak between 0.5 and 5 eV, but rises to 53 μm² per μm³ by 5 eV. The sphere's plasmon needs ε₁ near −3.5 and a small ε₂.", "From 0.76 eV to 1.40 eV, ε₁ is negative for one polarisation and positive for another, and that is the widest of several such stretches. But to count as hyperbolic it has to be larger in size than ε₂ in both, and no such range is 0.05 eV wide. Within that stretch it comes nearest at 0.85 eV, where ε is −7.1 + 47i across c and 4.6 + 33i along c.", "ε₁ only grazes zero at the plasmon of 18.11 eV, so a small change in ε₁ would remove that crossing. At energies just above the plasmon it stays under 0.01, and it turns negative again at 18.14 eV. Its widest positive stretch after that is from 21.15 eV to the spectrum's end, at 24.00 eV."]}, "run_times": {"this_property": ["r²SCAN single point with independent-particle optics (20 atoms, 256 k-points, 132 empty bands, k·p interpolation between the k-points): 37 s on 16 vCPUs (Intel Xeon)."]}}